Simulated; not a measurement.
{"formula": "Pd6GeSb2", "space_group": "P-62m", "property": "Mössbauer parameters", "of": {"nucleus": "121Sb"}, "method": {"name": "r²SCAN", "program": "dft", "known_error": "In our tests its isomer shifts missed 16 measured ones by 0.5 mm/s on average, and its quadrupole couplings missed 83 measured ones of various elements, three of them Sb's, by 10% in the median."}, "notes": ["The parameters are for atoms at rest. Velocities are for the γ ray of 37.13 keV. The coupling is eQVzz, for the ground level's tabulated quadrupole moment Q of −543 mb (Stone, IAEA, INDC(NDS)-0833, 2021).", "The isomer shift is against InSb, from the density at the nucleus by a straight line that is fitted to the measured shifts of 16 sites. In our tests that line put InSb itself at +0.47 mm/s, and not at zero. How well it ranks similar crystals hasn't been tested.", "Spin–orbit coupling is left out, which can move the gradients at and beside Sb. In our tests it moved some heavy elements' by next to nothing, and Bi's in Bi₂Se₃ by over half."], "values": {"sites": {"Sb": {"isomer_shift_mm_per_s": 0.66, "quadrupole_coupling_mm_per_s": -5.56, "Vzz_1e21_V_per_m2": 12.7, "asymmetry": 0, "Vzz_axis": "along c"}}}, "structure": {"cell": {"a": 6.996, "c": 3.554}, "sites": [["Pd", "3f", 0.3825, 0, 0], ["Pd", "3g", 0.7453, 0, 0.5], ["Ge", "1a", 0, 0, 0], ["Sb", "2d", "1/3", "2/3", 0.5]], "relaxed_in": "r²SCAN", "starting_structure": "a calculated one from the Alexandria database"}, "ground_state": {"method": "r²SCAN", "program": "dft", "energy_above_hull_meV_per_atom": 8, "magnetic_order": "none"}, "notes_on_the_results": {"notes": ["By Löwdin's projections, Sb's valence shell holds 1.61 s and 3.37 p electrons, of which the p orbital along the axis of Vzz holds 1.05 electrons, and the two across it 1.16 each on average. These counts move charge from anions to cations, so they compare only between sites with like neighbours, and to about 0.03 electron. In our tests an imbalance of under 0.2 electron followed the gradient poorly. In a few test crystals an s electron was worth about −19 mm/s of shift, and a p electron +1."]}, "run_times": {"this_property": ["r²SCAN single point with electric field gradients (9 atoms, 3,312 k-points): 22 s on 16 vCPUs (AMD EPYC).", "r²SCAN single point with electric field gradients (9 atoms, 1,458 k-points): 43 s on 4 vCPUs (AMD EPYC).", "r²SCAN single point (9 atoms, 686 k-points): 34 s on 4 vCPUs (AMD EPYC).", "Together these used 11 vCPU-minutes."]}}